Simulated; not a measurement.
{"formula": "CoBi3", "space_group": "P2_1/c", "property": "magnetic ground state among collinear orders", "method": {"name": "r²SCAN+rVV10", "program": "dft", "known_error": "On metals of V to Ni other than oxides and halides in our tests, it told rightly whether a magnet has a net moment or is an antiferromagnet in 82 of 96, made strong magnets' net moments 14% too large on average, and gave moments to 13 of 22 that have no magnetic order. Its competing phases and elements may have used one too. Put on one zero, their energies agreed within 0.13 meV per atom in nine of ten, but about one magnetic run in fifty ended in another state."}, "notes": ["The moments are spins alone, and a site's is that within a sphere whose radius is about 0.4 of its atom's shortest bond.", "The values with spin–orbit coupling rest on a further run, with no atom moved and the spins started along c. All the others leave it out.", "r²SCAN puts the magnetic metals Cr, Fe and Co too low in energy beside many of their compounds, so one that has been made can seem unstable, most of all where that element is among its competing phases.", "r²SCAN+rVV10 can give a metal moments that are too large, or that the real one lacks, and can choose the wrong order."], "caution": "Some of these results are doubtful; see the notes after them.", "values": {"magnetic_order": "antiferromagnetic", "kind_of_order_is_decided_in_this_method": true, "net_moment_μB_per_formula_unit": 0.0, "site_moments_μB": {"Co": [0.63, -0.63]}, "with_spin_orbit": {"sizes_of_spin_moments_μB": {"Co": 0.72}}, "without_it_on_the_same_k_points": {"sizes_of_spin_moments_μB": {"Co": 0.61}}, "list_of_orders": [{"order": "the ground state's order (spins opposed in half of the Co–Co pairs at 2.61 Å, half at 6.87 Å and none at 6.96 Å)", "energy_meV_per_magnetic_atom": -4.3}, {"order": "spins opposed in half of the Co–Co pairs at 2.61 Å, half at 6.87 Å and all at 6.96 Å", "energy_meV_per_magnetic_atom": -2.8}, {"order": "spins opposed in half of the Co–Co pairs at 2.61 Å, half at 6.87 Å and half at 6.96 Å", "energy_meV_per_magnetic_atom": -1.3}, {"order": "parallel spins (0.3 μB on Co)", "energy_meV_per_magnetic_atom": 0}]}, "structure": {"cell": {"a": 4.038, "b": 11.816, "c": 8.839, "beta": 94.97}, "sites": [["Co", "4e", 0.2347, 0.0223, 0.4116], ["Bi", "4e", 0.1738, 0.0971, 0.1273], ["Bi", "4e", 0.2598, 0.673, 0.0831], ["Bi", "4e", 0.2878, 0.0981, 0.7053]], "relaxed_in": "r²SCAN+rVV10", "starting_structure": "a calculated one from the Materials Project"}, "ground_state": {"method": "r²SCAN+rVV10", "program": "dft", "energy_above_hull_meV_per_atom": 133}, "notes_on_the_results": {"notes": ["By their coarse meshes of k-points, the list's energies can be several meV off.", "The crystal's relaxation began in space group Pnma with 16 atoms in the primitive cell, and didn't keep that symmetry.", "Another structure of this formula, one built by analogy with a form of CoSb₃, in space group Im-3, lies 12 meV per atom below the crystal.", "Spins are opposed in all of the Co–Co pairs at 2.59 Å and in none at 2.61 Å. The spins form (100) layers 1.9 to 2.1 Å apart, two up and two down.", "This is the lowest state found from 20 collinear starts. The list's distances and energies, per Co, are from rougher runs with fewer k-points, on one structure from earlier in the search, far from the final one. With the two compared states relaxed and with the full k-points, this state lies 5.2 meV per Co below the state without moments. The list leaves out further states, from +0.3 up."]}}